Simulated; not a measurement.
{"formula": "Bi2Te3", "space_group": "R-3m", "property": "the optical frequencies, with the atoms that move in each", "method": {"name": "lattice dynamics at Γ, starting from the crystal as relaxed in RPBE", "program": "our DFT code", "run_in": "RPBE", "as_run": ["Our DFT code calculated the vibrations at Γ by perturbation theory in RPBE, for the relaxed crystal."], "in_general": "The harmonic frequencies at the zone centre of the primitive cell are calculated in the ground state's own method and magnetic order, for a metal or an insulator. They leave out the longitudinal shift, anharmonicity and the rest of the zone, so they can't show that a crystal is stable. Against 15 or more crystals' measurements, r²SCAN's and HSE06's highest frequency was typically 2 or 3% off, more if soft. Our DFT code gives the force constants, or VASP the forces on displaced atoms, from which our own scripts take them. The scripts impose the crystal's symmetry and the acoustic sum rule, and find the modes."}, "notes": ["Our DFT code calculated the vibrations at Γ by perturbation theory in RPBE, for the relaxed crystal."], "caution": "Some of these results are doubtful; see the notes after them.", "values": {"lowest_optical_vibration_at_Γ_in_cm⁻¹": 33, "highest_vibration_at_Γ_without_the_longitudinal_shift_in_cm⁻¹": 137}, "structure": {"cell": {"a": 4.486, "c": 39.211}, "sites": [["Bi", "6c", 0, 0, 0.3864], ["Te", "3a", 0, 0, 0], ["Te", "6c", 0, 0, 0.2365]], "relaxed_in": "RPBE", "starting_structure": "a measured one from the Crystallography Open Database"}, "notes_on_the_results": {"notes": ["Optical vibrations at Γ in cm⁻¹, each with the element that has the largest share of its kinetic energy: 33 (×2, 70% Bi), 51 (54% Bi), 56 (×2, 58% Te), 95 (×2, 94% Te), 99 (×2, 70% Te), 106 (99% Te), 132 (54% Te), 137 (54% Te). In a polar crystal these are the transverse frequencies.", "Each element's frequency in cm⁻¹, if one of its atoms moved in every primitive cell, all in step, with the other atoms held, as a root mean square over sites and directions: Bi 70 and Te 86. The root mean square of all the frequencies at Γ, with the three acoustic ones as zero, is 80 cm⁻¹."], "on_the_method": {"caveats": ["Its layers, chains or molecules are all but unbound in this functional, so its volume probably depends on where the relaxation stopped."]}}, "run_times": {"this_calculation": ["Our DFT code, RPBE DFPT Γ-point phonons with their ground state (5 atoms, 98 k-points): 72 s on 4 vCPUs (Intel Xeon).", "Our DFT code, RPBE DFPT Γ-point phonons with their ground state (5 atoms, 432 k-points): 1.9 min on 16 vCPUs (Intel Xeon).", "Together these used 36 vCPU-minutes."]}}